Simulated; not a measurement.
{"formula": "Rb6HgSe4", "space_group": "P6_3mc", "property": "Bader charges", "method": {"name": "r²SCAN+rVV10, with Bader's analysis of the density", "program": "our DFT code", "known_error": "In our tests on over 100 crystals, our DFT code's and VASP's mean charges of an element differed by 0.01 e in the median, and by about 0.3 e at most, in perchlorates, where our DFT code's match a calculation with all the electrons."}, "notes": ["A Bader charge is not an oxidation state: in a salt it's usually smaller, and in an alloy it also counts how the atoms share the space.", "Our own script averages the atoms' charges, and gives any maximum of the density on a bond between two like atoms of a non-metal or metalloid to those atoms.", "The values leave out spin–orbit coupling.", "The remaining notes are on the crystal's structure and ground state.", "The gap in r²SCAN+rVV10 is typically 20 to 30% too narrow, by our tests."], "values": {"mean_charges_e": {"Rb": 0.77, "Hg": 0.29, "Se": -1.23}, "mean_basin_volumes_Å3": {"Rb": 29.7, "Hg": 26.0, "Se": 45.3}}, "structure": {"cell": {"a": 10.73, "c": 8.102}, "sites": [["Rb", "6c", 0.1494, 0.8506, 0], ["Rb", "6c", 0.4756, 0.5244, 0.3185], ["Hg", "2b", "1/3", "2/3", 0.6949], ["Se", "2b", "1/3", "2/3", 0.0345], ["Se", "6c", 0.1931, 0.8069, 0.595]], "relaxed_in": "r²SCAN+rVV10", "starting_structure": "a calculated one from the Materials Project"}, "ground_state": {"method": "r²SCAN+rVV10", "program": "our DFT code", "energy_above_hull_meV_per_atom": 0, "magnetic_order": "none"}, "notes_on_the_results": {"notes": ["The basins leave out 5% of the cell, where the density is under 0.001 electrons per bohr³."]}, "run_times": {"this_property": ["Our DFT code, r²SCAN+rVV10 single point with Bader charges (22 atoms, 80 k-points): 41 s on 16 vCPUs (AMD EPYC)."]}}